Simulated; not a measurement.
{"formula": "CsPOS2", "space_group": "Immm", "property": "effective masses", "method": {"name": "r²SCAN+rVV10 without spin–orbit coupling or phonons, as the bare bands' conductivity masses, averaged over each edge's carriers at 300 K", "program": "The DFT code and BoltzTraP2 26.3.1", "known_error": "In our tests against HSE06 with spin–orbit coupling, r²SCAN's mean masses were 8% off for the electrons of 12 semiconductors and 13% off for the holes of nine, which were mostly too light."}, "notes": ["A carrier's mass is the harmonic mean over directions.", "The distance to the next band is the least at one k-point, among the states within 0.1 eV of the edge.", "The remaining notes are on the crystal's structure and ground state.", "The gap in r²SCAN+rVV10 is typically 20 to 30% too narrow, by our tests."], "values": {"electron_mass_mₑ": 1.0, "electron_masses_by_direction_mₑ": {"along a": 0.61, "along b": 1.1, "along c": 3.0}, "electron_density_of_states_mass_mₑ": 1.4, "effective_density_of_conduction_states_at_300_K_per_cm3": 4.1e+19, "conduction_bottom_at": "Γ", "distance_to_the_next_conduction_band_eV": 0.29, "hole_mass_mₑ": 1.4, "hole_masses_by_direction_mₑ": {"along a": 0.53, "along b": 6.7, "along c": 14}, "hole_density_of_states_mass_mₑ": 2.9, "effective_density_of_valence_states_at_300_K_per_cm3": 1.3e+20, "valence_top_at": "Γ", "distance_to_the_next_valence_band_eV": 0.04}, "structure": {"cell": {"a": 6.91, "b": 9.009, "c": 9.172}, "sites": [["Cs", "4i", 0, 0, 0.2522], ["P", "4g", 0, 0.3643, 0], ["O", "4j", 0.5, 0, 0.3765], ["S", "8n", 0.2434, 0.2539, 0]], "relaxed_in": "r²SCAN+rVV10", "starting_structure": "a calculated one, made by putting other elements into a structure from the Materials Project or the Crystallography Open Database and relaxing it with the learned potential PET-OMat"}, "ground_state": {"method": "r²SCAN+rVV10", "program": "dft", "energy_above_hull_meV_per_atom": 42, "magnetic_order": "none"}, "run_times": {"this_property": ["r²SCAN+rVV10 single point with band energies (10 atoms, 32 k-points, bands at 38 k-points): 16 s on 4 vCPUs (Intel Xeon).", "r²SCAN+rVV10 single point with band energies, 4 runs (10 atoms, 32 k-points): from 8 s to 23 s (both of those: bands at 320 k-points) on 16 vCPUs (Intel Xeon), summing to 53 s.", "BoltzTraP2, band interpolation and Boltzmann transport (10 atoms, 5 bands, 401 irreducible k-points): 4 s on 4 vCPUs (Intel Xeon).", "Together these used 15 vCPU-minutes."]}}